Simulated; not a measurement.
{"fragment": "AlH2(hfac)", "formula": "AlC5H3O2F6", "abbreviations": {"hfac": "hexafluoroacetylacetonate, C5HO2F6"}, "face": "Cu(111)", "about": "Part of a network of reactions for the thermal atomic layer deposition of Cu on itself. The slab was cut from the crystal at rev-vdW-DF2's lattice (a = 3.608 Å), and is 6.2 Å thick, with its lowest 50% of atoms held. In rev-vdW-DF2's tests of this slab with Cl, CO and an adatom, a finer k-mesh than the energies' moved an energy of adsorption by up to 0.02 eV (1.4%), a wider cell (where the site was the same) by 0.03 eV (2.2%), and more held layers by 0.04 eV (3.0%), where the percentages are of those energies' mean size.", "method": "Plane-wave PAW DFT. rev-vdW-DF2 made the structures and vibrations, from starts that learned potentials proposed, and r²SCAN+rVV10, optB88-vdW and RPBE are single points on those structures. optB88-vdW is close kin to rev-vdW-DF2, so their agreement shows little, and RPBE has no dispersion, so it binds large fragments too weakly. A star marks what is adsorbed. Each fragment is alone in its cell on a clean face, where a film that grows is crowded and rough. Energies are electronic, with no zero-point energy unless they say so. The slab is Cu100, with its lowest 50 atoms held, in a cell of 1.41 nm² by 25 Å, with a dipole correction. Its k-mesh is 2×2 shifted for structures and 3×3 shifted for energies, which are extrapolated from a Gaussian smearing of 0.2 eV. Each energy had a search for lower electronic states. rev-vdW-DF2's also tested for a magnet, and the other methods have spin only where it found one. Free molecules and solids were relaxed in rev-vdW-DF2 too, in cells and meshes of their own, and each method has one cutoff for them and the slab. Atoms count as bonded within 1.22 times the sum of their covalent radii plus 0.1 Å, and hollows of different stacking aren't told apart. Wavenumbers are with the slab held still, so by the reduced mass the stretch of a bond to one of its atoms is too low, by up to about half where that atom is much the lighter.", "search": "The learned potential PET-MAD relaxed 112 starts, which were made by docking it at random sites. It then tried 96 changes to the lowest. Another learned potential relaxed 144 more starts. DFT relaxed 4 of the proposed structures.", "known_errors": ["Against 9 binding energies of H, O and small molecules on Ru, Rh and Ir, derived from measurements, the mean absolute error was 0.33 eV (29% of the mean size) in rev-vdW-DF2, 0.49 (43%) in r²SCAN+rVV10, 0.33 (29%) in optB88-vdW and 0.29 (25%) in RPBE. In rev-vdW-DF2, all of them were too strong. RPBE's error is mostly that of NH₃ and two alkanes, which it binds too weakly or not at all. In rev-vdW-DF2, 7 differences between them of over 0.2 eV (0.61 on average) were 25% off, and 100% had the right sign. So rev-vdW-DF2 missed our pass mark (0.2 eV and 25%, with differences under 50% off and 85% right in sign). Trends between faces are barely tested. No measured case had a halogen, a precursor or a large ligand, or was on Mo or a compound.", "In all 26 whole reactions that were checked against tabulated enthalpies (of metal halides, carbonyls and RuO₄), all four methods put the way from the gaseous precursor to the film too far uphill, by a mean 1.6 to 1.9 eV a molecule (47% to 57% of the mean size). Their spread doesn't show this error, and how it's shared among the steps is unknown.", "A random 75 early fragments were searched again, about three times as hard and from another seed. In rev-vdW-DF2 that found a state over 0.1 eV lower (3% of a mean formation energy) in 6 of them, by at most 0.8 eV. The larger ones among them had had about 50 to 65 starts on PET-MAD, where later ones have 112."], "first_starts_that_became_something_else_on_PET-MAD": {"AlH(hfac)* + H*": 38, "AlH(CF2C(O)CHC(CF3)O)* + F* + H*": 1, "AlH(CF3CH(O)CHC(CF2)O)F*": 1, "AlH2(CF3C(O)CHC(CF)O)* + 2 F*": 1, "others": 1}, "adsorption_energy_eV": {"reaction": "AlH2(hfac)(g) → AlH2(hfac)*", "rev-vdW-DF2": -1.4, "r²SCAN+rVV10": -1.9, "optB88-vdW": -1.37, "RPBE": -0.37, "range": "1.53 eV, 121% of their mean size (0.53 eV without RPBE)", "signs": "agree"}, "formation_energy_eV": {"reaction": "Al(solid) + 2 H2O(g) + 5 CH4(g) + 6 HF(g) → AlH2(hfac)* + 13.5 H2(g)", "rev-vdW-DF2": 7.39, "r²SCAN+rVV10": 7.68, "optB88-vdW": 6.94, "RPBE": 10.13, "range": "3.19 eV, 40% of their mean size (0.74 eV without RPBE)", "signs": "agree"}, "desorption": {"about": "Whole, by detailed balance with an ideal gas, assuming that every collision sticks with no barrier, on 15 sites a nm². It may react sooner. The adsorbate's atoms vibrate harmonically on a rigid slab, with imaginary modes and those under 50 cm⁻¹ raised to that, which understates the entropy of what is loosely bound.", "°C": [200, 300, 400], "rev-vdW-DF2_zero_point_change_on_adsorbing_eV": -0.05, "free_energy_of_adsorption_at_10_Pa_eV": {"rev-vdW-DF2": [-0.04, 0.25, 0.53], "r²SCAN+rVV10": [-0.54, -0.25, 0.03], "optB88-vdW": [-0.01, 0.28, 0.56]}, "log10_rate_constant_per_s": {"rev-vdW-DF2": [3.3, 5.9, 7.6], "r²SCAN+rVV10": [-2.0, 1.4, 3.9], "optB88-vdW": [3.6, 6.1, 7.8], "range": [5.6, 4.7, 3.9]}, "unbound_at_this_structure_or_too_weakly_bound_for_a_rate_in": ["RPBE"]}, "in_rev-vdW-DF2": {"bonded": "Al to 3 Cu; H to 3 Cu; H to 1 Cu", "bonds_to_the_slab_Å": {"Al1–Cu(s)": [2.39, 2.52, 2.69], "H2–Cu(s)": [1.75, 1.77, 1.84], "H3–Cu(s)": [1.69]}, "own_bonds_Å": {"Al1–H3": 1.71, "Al1–O4": 1.81, "O4–C5": 1.3, "C5–C6": 1.4, "C6–C8": 1.4, "Al1–O9": 1.82, "C8–O9": 1.3, "C8–C10": 1.52, "C10–F11": 1.35, "C10–F12": 1.35, "C10–F13": 1.35, "C5–C14": 1.52, "C14–F15": 1.36, "C14–F16": 1.35, "C14–F17": 1.35}, "bader_charge_e": 0.07, "bader_charges_e": {"Al1": 2.26, "O4": -1.28, "C5": 0.72, "C6": -0.0, "C8": 0.72, "O9": -1.28, "C10": 1.77, "F11": -0.61, "F12": -0.63, "F13": -0.62, "C14": 1.77, "F15": -0.62, "F16": -0.63, "F17": -0.61}, "work_function_eV": {"clean": 5.04, "with_it": 4.88}, "d_band_centre_of_the_bonded_atoms_when_clean_eV": -2.45, "largest_move_of_a_slab_atom_Å": 0.14, "wavenumbers_cm-1": "2 19 20 24 28 34 55 93 107 118 158 205 231 246 251 284 313 352 365 388 415 481 504 530 531 539 605 626 655 672 713 721 787 793 829 913 981 1037 1063 1073 1087 1100 1123 1145 1203 1284 1345 1370 1464 1505 3156", "poses_and_their_eV_above_it_on_the_structures_mesh": [["Al to 3 Cu; H to 3 Cu; H to 1 Cu", 0.0], ["Al to 1 Cu; H to 2 Cu; O to 1 Cu; C to 1 Cu", 0.3], ["Al to 1 Cu; H to 2 Cu; O to 1 Cu; C to 1 Cu (×2)", 0.3], ["H to 1 Cu; O to 1 Cu; C to 1 Cu (×2)", 0.35]], "structure_Å": "Al1 0.00 0.00 2.05; H2 -1.45 0.97 1.01; H3 1.56 -0.64 1.76; O4 -1.00 -1.03 3.16; C5 -1.83 -0.51 4.01; C6 -1.82 0.82 4.44; H7 -2.56 1.16 5.15; C8 -0.82 1.70 4.02; O9 0.12 1.43 3.17; C10 -0.76 3.14 4.54; F11 0.45 3.40 5.08; F12 -1.70 3.37 5.48; F13 -0.95 4.01 3.53; C14 -2.87 -1.49 4.53; F15 -3.66 -1.90 3.51; F16 -3.66 -0.94 5.48; F17 -2.28 -2.58 5.05; Cu(s) -1.40 -0.45 0.00; Cu(s) 1.28 -0.50 0.09; Cu(s) -0.11 1.77 0.02; Cu(s) -2.69 1.78 0.03"}, "notes_on_the_results": {"doubts": ["It is 0.30 eV higher in rev-vdW-DF2 in the lowest pose found with no bond past the usual limit."]}, "run_times": ["a search for a fragment's poses with the learned potential PET-MAD (117 atoms): 1,276 s on 16 vCPUs (AMD EPYC).", "relaxations with a learned potential, and not DFT (117 atoms): 38 s on one shared H100.", "rev-vdW-DF2 relaxation of a slab, 5 runs (100 to 117 atoms): 52 to 795 s each on 16 vCPUs (AMD EPYC).", "rev-vdW-DF2 single point on a slab, with a search for lower electronic states, 3 runs (100 to 117 atoms): 39 to 3,277 s each on 16 vCPUs (AMD EPYC, Intel Xeon).", "r²SCAN+rVV10 single point on a slab, with a search for lower electronic states, 2 runs (100 to 117 atoms): 264 to 674 s each on 16 vCPUs (AMD EPYC, Intel Xeon).", "optB88-vdW single point on a slab, with a search for lower electronic states, 2 runs (100 to 117 atoms): 171 to 194 s each on 16 vCPUs (AMD EPYC, Intel Xeon).", "RPBE single point on a slab, with a search for lower electronic states, 2 runs (100 to 117 atoms): 118 to 132 s each on 16 vCPUs (AMD EPYC, Intel Xeon).", "rev-vdW-DF2 force constants of an adsorbate by finite differences in the DFT code, 3 runs (117 atoms): 1,195 to 4,550 s each on 16 vCPUs (AMD EPYC, Intel Xeon)."]}